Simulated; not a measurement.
{"formula": "Rb3Ac2BiS6", "space_group": "C2/m", "property": "point defect", "of": {"defect": "Mg on Ac's site"}, "method": {"name": "r²SCAN+rVV10 supercell at one k-point, searched from several starting structures in PBEsol, corrected for its size, and set against HSE06's band edges", "program": "VASP 6.6.1, with our DFT code for the band edges and the permittivity, and pydefect 0.10.1 for the correction", "known_error": "Twenty-four acceptors' levels were 0.26 eV from measured ones on average, and mostly too deep; formation energies were 0.5 eV off for Schottky and Frenkel pairs, nearly all in halides, and a like calculation of neutral oxygen vacancies was 0.8 eV off."}, "notes": ["Charges from +3 to −1 were calculated, in a supercell of 48 atoms whose images lie 11.8 Å apart. There, at one mean-value k-point, away from Γ, VASP relaxed 18 defect structures with PBEsol, and then, with r²SCAN+rVV10, the best at each charge that the defect held. A relaxation stops, often at its first step in the second functional, once it is predicted to gain under 4 meV more in the first or 8 meV in the second, and that gain is counted. One that runs out of steps may have up to 50 meV left. The size correction (after Kumagai and Oba) uses a static permittivity of 9 to 22 by axis.", "The remaining notes are on the crystal's structure and ground state.", "Without spin–orbit coupling, the gap in r²SCAN+rVV10 of a compound of Pb, Bi or Po can be far wider than the real one, as it is in PbTe and Bi₂Te₃.", "With spin–orbit coupling a gap in r²SCAN+rVV10 is usually too narrow, so it needn't be nearer the real one than the gap without."], "caution": "Some of these results are doubtful; see the notes after them.", "structure": {"cell": {"a": 7.508, "b": 13.004, "c": 8.04, "beta": 108.14}, "sites": [["Rb", "2a", 0, 0, 0], ["Rb", "4g", 0, 0.3337, 0], ["Bi", "2d", 0, 0.5, 0.5], ["Ac", "4h", 0, 0.1667, 0.5], ["S", "4i", 0.2467, 0, 0.7055], ["S", "8j", 0.2295, 0.3391, 0.7059]], "relaxed_in": "r²SCAN+rVV10", "starting_structure": "a calculated one from the Alexandria database"}, "values": {"host_band_gap_eV": 3.76, "stable_charges": null, "transition_levels": [{"charges": "+3/+1", "above_valence_band_eV": null, "below_conduction_band_eV": null}, {"charges": "+1/-1", "above_valence_band_eV": null, "below_conduction_band_eV": null}], "formation_energy_with_fermi_level_at_valence_band_top_eV": {"+3": -1.01, "+1": null, "-1": 2.15}, "formation_energy_with_fermi_level_in_mid_gap_eV": 0.27, "growth_for_these_energies": {"favours_the_defect": "most", "chemical_potentials_from_elements_at_0_K_eV": {"Mg": -3.08, "Ac": -6.14}, "in_equilibrium_with": ["solid RbAcS₂ (structure by analogy)", "solid MgS from the Materials Project", "solid Rb₂S₃ from the Materials Project", "solid Rb₂Mg₃S₄ (structure by analogy)"]}}, "ground_state": {"method": "r²SCAN+rVV10", "program": "our DFT code", "energy_above_hull_meV_per_atom": 3, "magnetic_order": "none"}, "notes_on_the_results": {"notes": ["Aligned by the mean electrostatic potential, HSE06's valence-band top lies 0.28 eV below r²SCAN+rVV10's, and its conduction-band bottom 0.22 eV above r²SCAN+rVV10's, whose gap is 3.26 eV with the supercell's settings. These values leave out spin–orbit coupling, which narrows the ground state's gap by 0.53 eV. Unless it is said below, a deep level stays put while those edges move, so its depth changes by that edge's shift.", "The level (+3/+1) is where those two charges cross, but the charge +2 may be stable between them, since its electron might trap itself in so polar a crystal, and no distortion that would trap it was calculated. The charge of +1 may not be stable at all, since the state at a charge of +2 may lie lower.", "At a charge of −1, it has 6 S at 2.77 to 2.82 Å, where Ac had 6 S at 2.99 Å. At a charge of +1, it has 6 S at 2.53 to 2.85 Å, where Ac had 6 S at 2.99 Å, and lies 0.5 Å off the site, and 2 S atoms have moved 0.9 to 1.0 Å towards the defect's site, and two S have formed a bond of 2.13 Å. At a charge of +3, it has 4 S at 2.41 to 2.48 Å, where Ac had 6 S at 2.99 Å (of which 2 S are now 3.40 to 3.44 Å away), and lies 1.1 Å off the site, and one S atom has moved 2.3 Å towards the defect's site, and two S have formed a bond of 2.08 Å.", "These energies put the crystal 3 meV per atom above its competing phases of other formulas, which is within the functional's error, so it is taken as level with them, which narrows the chemical potentials' range or fixes them.", "The following capture's numbers are only for information, and aren't settled, since one of its two states is never stable. At a charge of 0 the defect can capture an electron from the conduction-band bottom, which frees 3.00 eV. The atoms then move, by 5.6 amu^½ Å in mass-weighted distance, and give 1.12 eV to phonons, so the emission peaks at 1.89 eV. Of that relaxation, 0.26 eV is the correction for the cell's size, mostly for the ions' polarisation beyond it. The motion and its forces are only those within the cell. By the forces that set off that motion, the phonons' mean energy is 24 meV, and so the Huang–Rhys factor is 46. That makes the band 0.39 eV wide at half its height in the cold, and 0.59 eV at 300 K. The two states' parabolas cross 0.80 eV up, which is the classical barrier to capture without light. Any error in HSE06's gap passes into these energies. This capture is at the level (0/−1), 0.75 eV above the valence-band top and 3.00 eV below the conduction-band bottom. That isn't among the levels above, since the state at a charge of 0 didn't come out stable. In that state the hole traps itself. It is shared by two S, which close from 3.66 to 3.03 Å and hold 42% of its orbital each.", "Where this defect's charge is +3, an atom has left its site, or a carrier lies some way off, so the defect has no clear centre. The size correction's point charge is then put at whichever of several places, among the defect's parts, makes the correction largest. One point charge describes so extended a defect only roughly, so that energy and its levels are less sure.", "A state at a charge of +2 isn't counted, since this method can't put a further, loosely held hole on the same footing as the trapped first one.", "With the Fermi level at the valence-band top, the formation energy is 1.39 eV at a charge of 0. By these runs that charge is never stable.", "With the Fermi level near enough to the valence-band top, or less than 1.61 eV below the conduction-band bottom, its energy is below zero, so it would form until it had pushed the Fermi level back.", "This Mg has no valence electron left to give once the defect's charge is −1, so at +1 and +3 the further holes are on the host's atoms. Only the nearest neighbours are listed, so longer bonds may be left out. In such a compound of Bi, HSE06's gap may be too wide as well as too narrow, and the levels' depths err with it. The edges' error also passes into the formation energies of charged states, and of those with a shallow or localised carrier.", "With two or more holes, this defect may have a lower structure than the search found, since the atoms around it can then bond or move in more ways than were tried. So the values that this is likeliest to change aren't given, and the others are for the structures that were found."]}, "run_times": {"this_property": ["Our DFT code, r²SCAN single point, 2 runs (12 atoms): 9 s (3×3×3 k-mesh) and 23 s (5×5×5 k-mesh) on 4 vCPUs (AMD EPYC).", "Our DFT code, r²SCAN single point with band energies, 3 runs (12 atoms, 3×3×3 k-mesh): from 13 s (bands at 75 k-points) to 14 s (bands at 78 k-points) on 16 vCPUs (AMD EPYC), summing to 40 s.", "Our DFT code, r²SCAN single point with band energies (12 atoms, 63 k-points, bands at 4 k-points): 28 s on 4 vCPUs (AMD EPYC).", "Our DFT code, HSE06 single point with band energies (12 atoms, 18 k-points, bands at 6 k-points): 3.9 min on 16 vCPUs (AMD EPYC).", "Our DFT code, r²SCAN DFPT Γ-point phonons, permittivity and Born charges with their ground state (12 atoms, 3×3×3 k-mesh, 4×4×4 k-mesh for the field's response in a reduced basis, 384-point k-mesh for the sum of the electric susceptibility): 3.8 min on 16 vCPUs (AMD EPYC).", "pydefect, finite-size charge corrections, 25 runs: 2 to 3 s each on 4 vCPUs, summing to 51 s.", "Its runs, timed or not, include those on the perfect crystal, and any on an element, but not those behind its hull of competing phases."]}}